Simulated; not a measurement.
{"material": "amorphous SiO₂/largely crystalline HfO₂ with an oxide layer of 75% Ac and 25% Eu", "family": "dipole layers between amorphous silica and largely crystalline hafnia", "design": {"dopant": "Eu", "codopant": "Ac", "share": 75}, "added_cations_1e14_per_cm2": {"Ac": 5.44, "Eu": 1.81}, "method": "Learned potentials made this structure. NEP89 quenched the two films, and PET-MAD relaxed them, and then, with every mass set to 25 u, melted the middle of the stack at 5000 K, held it at 3200 K for 4.5 ps, cooled it to 1400 K in 9 ps and then to 100 K, and relaxed it. r²SCAN in VASP at 420 eV (PAW, Γ point, dipole correction) then relaxed it for up to 12 steps, towards 0.12 eV/Å. Atoms tagged 0 stayed where the potentials put them, and those tagged 2 moved as one body. A threshold shift is the vacuum step of a blank, which is the same stack with a layer of HfO₂, less this stack's. The learned potential is poor for open 4f shells, so it melted Y in place of Eu, and only the DFT relaxation tells the two apart. There Eu is trivalent, with its 4f electrons held in the core, so their levels are left out of the gap. Our DFT code has no PAW file of Eu, Gd or Yb with 4f in the core, so VASP calculated these cells. The undoped ones are our DFT code's.", "check_against_measurements": "This method missed its check: for six elements, differences between mean shifts were 0.32 V off, where 0.25 was allowed and predicting no change gives 0.44. That supports a large change's direction, and not its size. The other quantities are unchecked. No measured shift was compared for Ac. No measured shift was compared for Eu.", "limits": "There is no silicon channel, gate metal or fixed charge, and the layer was put at the interface by hand. The potentials have no explicit long-range electrostatics. PET-MAD's energies favour large dipoles more than r²SCAN's do, so it probably exaggerates differences between layers. The slab's free faces can set its gap. The melt's height is fixed by an assumed volume for each oxide, which the added thickness mostly repeats.", "note": "This is one small glass. Its step scatters from glass to glass by 0.6 to 1.2 V, depending on the layer, so only the mean of many is a prediction. A state's shares are of its weight inside VASP's PAW spheres, and another division would give other shares.", "zero_of_the_shifts": "The blank only adds HfO₂ to HfO₂, which should shift nothing, yet its vacuum step lies 0.26 ± 0.05 V from that of the stack with no layer, for an unknown cause. So the zero of these shifts is unsure by about that much, and those from the blank were mostly more negative than the measured ones.", "threshold_shift_of_all_cells_V": {"mean": -0.591, "standard_error": 0.068, "cells": 127, "mean_from_the_stack_with_no_layer": -0.326}, "r2SCAN": {"vacuum_step_hafnia_less_silica_eV": -1.119, "slab_gap_eV": 3.924, "highest_filled_state_shares": {"Si": 0.0, "O": 0.91, "Hf": 0.01, "Ac": 0.05, "Eu": 0.03}, "lowest_empty_state_shares": {"Si": 0.0, "O": 0.15, "Hf": 0.85, "Ac": 0.0, "Eu": 0.0}, "threshold_shift_V": -1.023, "largest_force_left_eV_per_angstrom": 0.1, "dopants": {"Ac": {"effective_coordination_number": 5.31, "oxygen_bond_angstrom": 2.519, "share_of_its_oxygens_on_Si": 0.44, "share_of_its_oxygens_on_Hf": 0.52}, "Eu": {"effective_coordination_number": 3.85, "oxygen_bond_angstrom": 2.203, "share_of_its_oxygens_on_Si": 0.75, "share_of_its_oxygens_on_Hf": 0.0}}, "Si_O_Si_bridges": 41, "oxygens_on_one_Si": 14, "O_O_bonds": 0}, "structure_from_the_learned_potentials": {"cell_angstrom": [10.5, 10.5, 30.0], "elements": "Si Si O O O Si O Si Si O O Si O O Si O O O O O O Si O O Si Si Si Si O O O Si O O O O Si O Si O O O O O Si O O O Si O O Si O Si O O Si O O O Si O Si O O O O O Si O Si O Hf O Hf O O O O O O O O O Hf Hf Hf Hf O O O O O O O Hf Hf Hf O O O O O Hf Hf O O O O Hf O Hf O O O Hf O Hf Hf O Hf O O Hf O O O O Hf Hf Hf O Hf O O O O O Hf O Hf O O O O O O Ac Ac O Eu O O Ac O Ac O O Ac O Eu O O Ac", "tags": "11010011101110000100101101000010011000100000001101111100010111110011101111111111112121212122211211222122222122221212212212121221212111212111122211111111111111111111", "positions_angstrom": [[0.492, 5.319, 17.249], [5.816, 7.595, 9.575], [6.332, 1.3, 5.251], [2.228, 5.478, 10.049], [5.314, 8.679, 8.458], [4.929, 1.329, 6.105], [4.243, 0.745, 12.466], [8.64, 4.498, 10.41], [8.835, 1.577, 11.589], [9.841, 3.925, 6.978], [7.739, 5.572, 11.202], [8.315, 8.264, 14.484], [10.059, 5.216, 10.194], [1.359, 10.039, 5.498], [8.41, 9.022, 7.445], [3.289, 8.158, 5.678], [5.456, 6.79, 6.474], [7.87, 2.745, 15.382], [3.045, 9.826, 7.691], [9.927, 9.384, 7.016], [4.548, 6.678, 10.104], [8.284, 3.799, 7.44], [2.355, 1.548, 10.612], [8.696, 1.762, 13.236], [10.483, 0.13, 6.143], [7.499, 5.877, 12.76], [7.74, 1.018, 6.025], [6.879, 6.454, 7.169], [4.402, 2.863, 6.185], [0.426, 1.409, 7.013], [10.356, 1.337, 11.096], [3.821, 6.833, 6.457], [3.861, 0.31, 5.414], [6.08, 2.555, 13.3], [0.603, 6.701, 16.452], [8.003, 7.577, 6.84], [0.567, 2.962, 7.404], [3.082, 6.84, 7.935], [0.979, 2.386, 10.506], [7.867, 2.301, 7.012], [8.279, 9.181, 9.037], [9.19, 0.723, 5.272], [6.716, 6.516, 8.788], [3.444, 5.372, 5.831], [4.472, 10.071, 8.464], [1.948, 3.514, 6.83], [6.975, 9.074, 14.096], [4.202, 10.362, 10.042], [2.856, 9.693, 6.06], [7.796, 4.479, 13.61], [8.484, 3.113, 11.251], [3.477, 5.834, 9.13], [6.592, 8.424, 10.792], [7.588, 2.861, 13.813], [8.104, 3.951, 9.032], [0.556, 2.949, 9.022], [3.469, 4.04, 6.78], [7.866, 0.386, 11.062], [7.447, 10.14, 6.807], [9.793, 8.975, 14.393], [4.614, 1.826, 13.678], [2.355, 9.57, 11.863], [0.957, 5.239, 11.036], [1.992, 4.662, 17.347], [3.98, 4.497, 8.285], [5.157, 0.792, 7.638], [1.096, 3.663, 11.51], [8.48, 6.944, 13.454], [3.183, 0.306, 11.245], [7.414, 4.981, 6.744], [8.068, 9.291, 10.625], [9.312, 8.726, 11.41], [7.67, 6.563, 20.573], [4.437, 9.957, 20.116], [7.896, 1.175, 20.591], [4.069, 2.412, 18.996], [5.895, 2.309, 20.94], [3.283, 6.735, 13.907], [9.337, 7.794, 21.106], [2.124, 0.297, 20.157], [5.974, 5.268, 20.843], [9.397, 2.667, 21.114], [2.407, 9.535, 24.74], [5.91, 7.827, 20.987], [2.404, 2.85, 23.215], [2.564, 3.841, 19.169], [5.904, 8.099, 23.22], [2.604, 8.99, 19.443], [4.155, 6.696, 22.734], [6.979, 0.017, 19.283], [9.406, 9.531, 24.745], [7.654, 9.218, 22.928], [2.404, 1.474, 24.687], [0.796, 8.106, 19.241], [4.296, 4.947, 19.028], [4.157, 0.185, 24.312], [3.479, 10.498, 16.282], [9.348, 3.976, 19.442], [2.405, 6.725, 24.69], [0.655, 9.218, 22.925], [0.658, 6.697, 22.734], [9.203, 0.47, 16.828], [0.655, 3.968, 22.922], [5.905, 2.851, 23.215], [7.656, 0.184, 24.313], [2.403, 4.283, 24.741], [7.653, 6.698, 22.734], [9.363, 5.292, 20.916], [4.154, 1.447, 22.731], [7.655, 5.434, 24.314], [0.657, 1.446, 22.729], [9.405, 2.85, 23.214], [0.631, 2.857, 19.119], [5.906, 4.279, 24.744], [9.615, 0.233, 20.198], [4.155, 5.434, 24.316], [7.656, 1.446, 22.73], [5.858, 8.881, 19.078], [0.656, 5.434, 24.312], [9.406, 6.721, 24.688], [0.593, 1.46, 20.629], [4.155, 3.969, 22.927], [2.483, 7.794, 21.122], [9.405, 8.1, 23.219], [5.172, 9.804, 17.355], [4.158, 9.221, 22.923], [9.405, 1.47, 24.683], [0.038, 5.623, 18.799], [2.406, 8.101, 23.218], [4.018, 1.296, 20.646], [0.656, 0.185, 24.311], [7.525, 7.742, 18.855], [4.203, 6.34, 20.602], [4.124, 7.592, 18.946], [5.904, 9.528, 24.749], [2.013, 1.283, 16.178], [9.406, 4.281, 24.742], [2.445, 2.661, 21.067], [5.945, 3.756, 19.334], [7.645, 5.07, 18.933], [0.525, 6.673, 20.629], [5.906, 1.469, 24.682], [7.656, 3.969, 22.925], [5.902, 6.72, 24.69], [2.263, 5.356, 20.46], [0.9, 6.33, 12.174], [3.42, 9.113, 14.965], [9.679, 8.713, 17.551], [7.306, 5.237, 16.402], [5.093, 5.627, 15.716], [4.392, 4.997, 13.789], [5.96, 6.275, 12.936], [2.384, 9.23, 17.468], [6.837, 1.145, 16.932], [7.875, 2.518, 19.096], [4.827, 8.539, 13.142], [4.9, 1.031, 15.068], [6.106, 3.411, 17.395], [10.443, 1.979, 15.679], [8.145, 7.634, 15.994], [0.506, 8.364, 12.605], [9.858, 4.209, 16.847], [3.544, 2.991, 13.76], [3.138, 7.002, 16.331]]}, "structure_after_r2SCAN": {"cell_angstrom": [10.5, 10.5, 30.0], "elements": "Si Si O O O Si O Si Si O O Si O O Si O O O O O O Si O O Si Si Si Si O O O Si O O O O Si O Si O O O O O Si O O O Si O O Si O Si O O Si O O O Si O Si O O O O O Si O Si O Hf O Hf O O O O O O O O O Hf Hf Hf Hf O O O O O O O Hf Hf Hf O O O O O Hf Hf O O O O Hf O Hf O O O Hf O Hf Hf O Hf O O Hf O O O O Hf Hf Hf O Hf O O O O O Hf O Hf O O O O O O Ac Ac O Eu O O Ac O Ac O O Ac O Eu O O Ac", "tags": "11010011101110000100101101000010011000100000001101111100010111110011101111111111112121212122211211222122222122221212212212121221212111212111122211111111111111111111", "positions_angstrom": [[0.157, 5.09, 17.366], [5.806, 7.588, 9.583], [6.332, 1.3, 5.251], [2.189, 5.485, 10.039], [5.314, 8.679, 8.458], [4.929, 1.329, 6.105], [4.103, 0.603, 12.479], [8.592, 4.485, 10.434], [8.76, 1.562, 11.609], [9.841, 3.925, 6.978], [7.653, 5.518, 11.228], [8.116, 8.099, 14.529], [10.015, 5.195, 10.206], [1.359, 10.039, 5.498], [8.41, 9.022, 7.445], [3.289, 8.158, 5.678], [5.456, 6.79, 6.474], [7.586, 2.59, 15.451], [3.045, 9.826, 7.691], [9.927, 9.384, 7.016], [4.536, 6.662, 10.089], [8.284, 3.799, 7.44], [2.291, 1.479, 10.592], [8.528, 1.713, 13.249], [10.483, 0.13, 6.143], [7.317, 5.766, 12.784], [7.74, 1.018, 6.025], [6.879, 6.454, 7.169], [4.402, 2.863, 6.185], [0.426, 1.409, 7.013], [10.299, 1.348, 11.143], [3.821, 6.833, 6.457], [3.861, 0.31, 5.414], [5.865, 2.347, 13.373], [0.282, 6.441, 16.519], [8.003, 7.577, 6.84], [0.567, 2.962, 7.404], [3.082, 6.84, 7.935], [0.94, 2.354, 10.513], [7.867, 2.301, 7.012], [8.279, 9.181, 9.037], [9.19, 0.723, 5.272], [6.716, 6.516, 8.788], [3.444, 5.372, 5.831], [4.472, 10.071, 8.464], [1.948, 3.514, 6.83], [6.813, 8.93, 14.073], [4.165, 10.336, 10.029], [2.856, 9.693, 6.06], [7.506, 4.337, 13.619], [8.445, 3.098, 11.256], [3.454, 5.831, 9.138], [6.578, 8.408, 10.786], [7.357, 2.721, 13.876], [8.104, 3.951, 9.032], [0.556, 2.949, 9.022], [3.469, 4.04, 6.78], [7.823, 0.377, 11.02], [7.447, 10.14, 6.807], [9.592, 8.821, 14.542], [4.396, 1.632, 13.743], [2.263, 9.466, 11.784], [0.918, 5.212, 11.033], [1.646, 4.411, 17.464], [3.98, 4.497, 8.285], [5.157, 0.792, 7.638], [1.102, 3.642, 11.493], [8.329, 6.791, 13.495], [3.097, 0.217, 11.214], [7.414, 4.981, 6.744], [8.045, 9.272, 10.638], [9.267, 8.724, 11.472], [7.304, 6.324, 20.639], [4.066, 9.724, 20.172], [7.541, 0.936, 20.665], [3.71, 2.177, 19.096], [5.52, 2.076, 21.05], [3.044, 6.588, 13.907], [8.972, 7.54, 21.202], [1.759, 0.066, 20.213], [5.611, 5.048, 20.937], [9.045, 2.425, 21.202], [2.043, 9.255, 24.811], [5.551, 7.594, 21.078], [2.041, 2.571, 23.286], [2.212, 3.604, 19.273], [5.541, 7.82, 23.291], [2.25, 8.754, 19.512], [3.792, 6.416, 22.805], [6.603, -0.228, 19.404], [9.043, 9.251, 24.816], [7.291, 8.938, 22.998], [2.041, 1.195, 24.758], [0.453, 7.882, 19.352], [3.925, 4.704, 19.169], [3.794, -0.094, 24.383], [3.148, 10.257, 16.327], [8.991, 3.742, 19.517], [2.042, 6.445, 24.761], [0.292, 8.938, 22.995], [0.294, 6.418, 22.804], [8.854, 0.292, 16.962], [0.291, 3.688, 22.993], [5.542, 2.572, 23.286], [7.293, -0.096, 24.384], [2.039, 4.003, 24.812], [7.29, 6.418, 22.805], [9.01, 5.052, 20.992], [3.79, 1.167, 22.802], [7.292, 5.155, 24.384], [0.294, 1.166, 22.8], [9.042, 2.571, 23.285], [0.281, 2.633, 19.224], [5.543, 4.0, 24.815], [9.254, 0.012, 20.286], [3.791, 5.155, 24.386], [7.293, 1.167, 22.801], [5.493, 8.647, 19.145], [0.292, 5.154, 24.383], [9.042, 6.442, 24.758], [0.232, 1.224, 20.699], [3.792, 3.689, 22.998], [2.142, 7.559, 21.209], [9.042, 7.821, 23.29], [4.835, 9.535, 17.408], [3.795, 8.941, 22.994], [9.042, 1.191, 24.754], [-0.311, 5.415, 18.908], [2.043, 7.821, 23.288], [3.649, 1.051, 20.715], [0.293, -0.094, 24.382], [7.137, 7.484, 18.924], [3.832, 6.11, 20.681], [3.767, 7.352, 19.034], [5.541, 9.249, 24.82], [1.749, 1.086, 16.298], [9.042, 4.001, 24.813], [2.086, 2.408, 21.164], [5.586, 3.537, 19.439], [7.287, 4.831, 19.062], [0.167, 6.436, 20.703], [5.543, 1.189, 24.753], [7.292, 3.689, 22.996], [5.539, 6.44, 24.761], [1.894, 5.119, 20.562], [0.822, 6.254, 12.206], [2.928, 8.958, 14.943], [9.392, 8.519, 17.585], [7.018, 5.066, 16.51], [4.819, 5.466, 15.723], [4.202, 4.838, 13.741], [5.782, 6.208, 12.89], [2.063, 9.007, 17.544], [6.501, 0.975, 17.042], [7.502, 2.293, 19.211], [4.61, 8.46, 13.219], [4.609, 0.754, 15.1], [5.743, 3.235, 17.511], [10.147, 1.784, 15.804], [7.856, 7.437, 16.013], [0.464, 8.293, 12.765], [9.494, 3.983, 17.023], [3.324, 2.79, 13.819], [2.817, 6.782, 16.336]]}, "run_times": ["melt and quench of 2 cells with the learned potential PET-MAD, 64 runs (164 atoms): 3,180 to 7,196 s each on 4 vCPUs (AMD EPYC).", "r²SCAN relaxation in VASP, 128 runs (164 atoms): 1,221 to 12,076 s each on 16 vCPUs (AMD EPYC, Intel Xeon).", "HSE06 single point in VASP, 4 runs (164 atoms): 1,514 to 2,201 s each on 16 vCPUs (AMD EPYC)."]}